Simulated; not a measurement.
{"formula": "Ba2AuBi3", "space_group": "Pmm2", "property": "Bader charges", "method": {"name": "r²SCAN+rVV10, with Bader's analysis of the density", "program": "our DFT code", "known_error": "In our tests on over 100 crystals, our DFT code's and VASP's mean charges of an element differed by 0.01 e in the median, and by about 0.3 e at most, in perchlorates, where our DFT code's match a calculation with all the electrons."}, "notes": ["Sites are numbered by element in the order of the structure's list, and are given only where an element's atoms differ by 0.05 e or more.", "A Bader charge is not an oxidation state: in a salt it's usually smaller, and in an alloy it also counts how the atoms share the space.", "Our own script averages the atoms' charges, and gives any maximum of the density on a bond between two like atoms of a non-metal or metalloid to those atoms.", "Electrons between the atoms, as in an electride, count as an atom's unless the density has a maximum there.", "The values leave out spin–orbit coupling."], "structure": {"cell": {"a": 4.78, "b": 4.962, "c": 9.15}, "sites": [["Ba", "1a", 0, 0, 0], ["Ba", "1b", 0, 0.5, 0.4922], ["Au", "1c", 0.5, 0, 0.3209], ["Bi", "1c", 0.5, 0, 0.6269], ["Bi", "1d", 0.5, 0.5, 0.1826], ["Bi", "1d", 0.5, 0.5, 0.8361]], "relaxed_in": "r²SCAN+rVV10", "starting_structure": "a calculated one from the Alexandria database"}, "values": {"mean_charges_e": {"Ba": 1.31, "Au": -0.86, "Bi": -0.59}, "charges_of_unlike_sites_e": {"Bi1": -0.55, "Bi2": -0.56, "Bi3": -0.66}, "mean_basin_volumes_Å3": {"Ba": 30.2, "Au": 33.9, "Bi": 40.9}}, "ground_state": {"method": "r²SCAN+rVV10", "program": "our DFT code", "energy_above_hull_meV_per_atom": 98, "magnetic_order": "none"}, "run_times": {"this_property": ["Our DFT code, r²SCAN+rVV10 single point with Bader charges (6 atoms, 392 k-points): 39 s on 4 vCPUs (AMD EPYC)."]}}